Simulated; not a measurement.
{"formula": "SnP2Se6", "space_group": "R3", "property": "electronic permittivity and Born charges", "method": {"name": "HSE06 perturbation theory, with the ions held, on the structure from r²SCAN+rVV10", "program": "dft", "known_error": "In our tests of HSE06 on 19 crystals without moments, the electronic permittivity was typically 2% from the measured one, and at worst 35% too low."}, "notes": ["The indices and the reflectance, at normal incidence, hold well below the gap and above the vibrations, and the polarisability is by Clausius and Mossotti's relation. A single permittivity is a mean over directions, and the single index and the reflectance follow from the mean electronic permittivity. The principal indices are listed lowest first, and the birefringence is their spread.", "Tensors have x along a and y in the plane of a and b, and a Born tensor is that of the atom at its site's listed position, with a row for each direction of the field. An element's sites are numbered in the structure's order.", "The structure's stability wasn't tested in HSE06.", "The values leave out spin–orbit coupling."], "caution": "Some of these results are doubtful; see the notes after them.", "values": {"electronic_permittivity": 7.57, "refractive_index": 2.75, "principal_refractive_indices": [2.401, 2.91, 2.91], "birefringence": 0.509, "reflectance_below_the_gap": 0.218, "electronic_polarisability_Å3_per_formula_unit": 38.4, "electronic_permittivity_tensor": [[8.47, 0, 0], [0, 8.47, 0], [0, 0, 5.77]], "born_charges_e": [{"site": "Sn", "mean": 4.21, "tensor": [[4.89, 0.04, 0], [-0.04, 4.89, 0], [0, 0, 2.84]]}, {"site": "P1", "mean": 1.86, "tensor": [[2.56, 1.01, 0], [-1.01, 2.56, 0], [0, 0, 0.44]]}, {"site": "P2", "mean": 1.79, "tensor": [[2.45, -1.0, 0], [1.0, 2.45, 0], [0, 0, 0.46]]}, {"site": "Se1", "mean": -1.29, "tensor": [[-1.77, -0.55, -0.25], [-0.49, -1.52, 0.09], [-0.1, 0.07, -0.58]]}, {"site": "Se2", "mean": -1.33, "tensor": [[-1.1, -0.1, 0.22], [-0.13, -2.21, -0.25], [0.13, -0.18, -0.67]]}]}, "structure": {"cell": {"a": 6.359, "c": 20.079}, "sites": [["Sn", "3a", 0, 0, 0], ["P", "3a", 0, 0, 0.2758], ["P", "3a", 0, 0, 0.3876], ["Se", "9b", 0.0018, 0.6614, 0.5796], ["Se", "9b", 0.0036, 0.3362, 0.0852]], "relaxed_in": "r²SCAN+rVV10", "starting_structure": "a calculated one, made by putting other elements into a structure from the Materials Project or the Crystallography Open Database and relaxing it with the learned potential PET-OMat"}, "ground_state": {"method": "r²SCAN+rVV10", "program": "dft", "energy_above_hull_meV_per_atom": 0, "magnetic_order": "none"}, "notes_on_the_results": {"notes": ["Where the gap without exact exchange is narrow or closed, as it is here, HSE06's electronic permittivity can be far off.", "The remaining notes are on the crystal's structure and ground state.", "At its size, the gap in r²SCAN+rVV10 is typically 20 to 40% too narrow, by our tests, and can be under half the real one."]}, "run_times": {"this_property": ["HSE06 single point (9 atoms, 50 k-points): 21 s on 16 vCPUs (AMD EPYC).", "HSE06 DFPT permittivity and Born charges with their ground state (9 atoms, 50 k-points, further k-points of its own for the field's response): 3.9 min on 32 vCPUs (AMD EPYC).", "Together these used 2.2 vCPU-hours."]}}